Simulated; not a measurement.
{"formula": "LiNbO2", "space_group": "R3m", "property": "lattice thermal conductivity", "of": {"temperature_K": 300}, "method": {"name": "the phonons' Boltzmann equation with three-phonon, four-phonon and isotope scattering, and wave-like tunnelling between branches, on forces from r²SCAN", "program": "The DFT code, phono3py 4.13 and FourPhonon 1.3, with our own scripts for the force constants", "known_error": "In our test of r²SCAN near 300 K on 44 crystals that are bonded in three dimensions, it lay typically 13% above single crystals' measured values and 50% above polycrystals', and one in ten was off by a factor of 2."}, "notes": ["The crystal is taken as perfectly ordered, and any mixing of its elements on one kind of site, as in a solid solution, would usually lower the conductivity, and greatly if their masses differ widely.", "The conductivity is a mean over directions, for the perfect lattice as it is at 0 K, whether or not that survives to this temperature.", "The force constants were fitted to the forces in 150 randomly displaced supercells, with Born charges found by perturbation theory with r²SCAN.", "The strongest bonds set the cubic forces' share, which says little of a loosely held atom.", "The carriers' medians are weighted by the heat that each mode carries, and that of the free path needn't be the product of the other two. These medians follow whichever modes still carry the heat, so more scattering can raise them.", "The carriers' speed along a direction is only its part that way, and the figures that name no direction are of the mean.", "Branches are counted from the lowest at each wavevector.", "The phonons' mesh has 3,969 wavevectors, and a listed mode's share of the heat is that of all its equivalent wavevectors together. The modes nearest Γ also stand for the longer waves that the mesh misses, so their shares, and those of the lowest frequencies, depend on the mesh. The four-phonon rates are sampled at random, so the lifetime and share of a mode that is scattered mostly that way can be far off.", "Tunnelling between branches is in the conductivity, and is left out of the shares of the heat and of the medians.", "The grains' walls are taken to scatter every phonon. The values by axis within one grain have the bulk crystal's tunnelling.", "An element's sites are numbered in the order in which the structure lists them.", "Wavevectors q are in the reciprocal axes of the conventional cell.", "The remaining notes are on the crystal's structure and ground state.", "The gap in r²SCAN is typically 20 to 30% too narrow, by our tests."], "structure": {"cell": {"a": 2.896, "c": 15.904}, "sites": [["Li", "3a", 0, 0, 0], ["Nb", "3a", 0, 0, 0.1717], ["O", "3a", 0, 0, 0.4216], ["O", "3a", 0, 0, 0.5889]], "relaxed_in": "r²SCAN", "starting_structure": "a calculated one from the Alexandria database"}, "values": {"conductivity_W_per_m_K": 21, "conductivity_by_axis_W_per_m_K": {"a": 28, "b": 28, "c": 7.3}, "isotopically_pure_conductivity_W_per_m_K": 21, "conductivity_in_100_nm_grains_W_per_m_K": 15, "conductivity_by_axis_within_one_100_nm_grain_W_per_m_K": {"a": 20, "b": 20, "c": 4.4}, "frequency_below_which_heat_is_carried_in_100_nm_grains_cm-1": {"50%": 172, "90%": 311}, "percent_of_heat_by_the_lowest_three_branches_in_100_nm_grains": 73, "lattice_thermal_diffusivity_mm2_per_s": 6.5, "isochoric_heat_capacity_MJ_per_m3_K": 3.21, "heat_carriers": {"median_free_path_nm": 29, "median_speed_km_per_s": 5.1, "median_lifetime_ps": 5.2, "percent_of_heat_capacity_that_carries_half_the_heat": 2.4}, "heat_carriers_along_the_best_direction": {"median_speed_km_per_s": 4.4, "median_lifetime_ps": 4.7, "percent_of_heat_capacity_that_carries_half_the_heat": 1.5}, "heat_carriers_along_the_worst_direction": {"median_speed_km_per_s": 4.2, "median_lifetime_ps": 10, "percent_of_heat_capacity_that_carries_half_the_heat": 0.18}, "frequency_below_which_heat_is_carried_cm-1": {"50%": 146, "90%": 292}, "percent_of_heat_by_frequency_cm-1": {"0 to 50": 9, "50 to 100": 25, "100 to 150": 21, "150 to 200": 14, "200 to 250": 11, "250 to 300": 11, "300 to 350": 4, "over 350": 5}, "percent_of_heat_by_branch": {"1": 17, "2": 35, "3": 27, "4": 15, "5": 2, "6": 0, "7 to 12": 4}, "modes_that_carry_the_most_heat": [{"branch": 3, "at": "q = (1/21, 0, 0)", "equivalent_wavevectors": 6, "frequency_cm-1": 56, "speed_km_per_s": 8.8, "lifetime_ps": 45, "percent_of_heat": 4.7}, {"branch": 2, "at": "q = (1/21, 0, 0)", "equivalent_wavevectors": 6, "frequency_cm-1": 34, "speed_km_per_s": 5.4, "lifetime_ps": 57, "percent_of_heat": 2.3}, {"branch": 3, "at": "q = (1/21, 1/21, 1/3)", "equivalent_wavevectors": 12, "frequency_cm-1": 98, "speed_km_per_s": 8.3, "lifetime_ps": 11, "percent_of_heat": 1.6}, {"branch": 3, "at": "q = (1/21, 0, 1/3)", "equivalent_wavevectors": 6, "frequency_cm-1": 62, "speed_km_per_s": 7.8, "lifetime_ps": 20, "percent_of_heat": 1.6}, {"branch": 3, "at": "q = (0, 0, 1/3)", "equivalent_wavevectors": 2, "frequency_cm-1": 48, "speed_km_per_s": 6.7, "lifetime_ps": 51, "percent_of_heat": 1.3}, {"branch": 2, "at": "q = (0, 1/21, 1/3)", "equivalent_wavevectors": 6, "frequency_cm-1": 48, "speed_km_per_s": 5.4, "lifetime_ps": 34, "percent_of_heat": 1.3}, {"branch": 3, "at": "q = (1/21, 1/21, 0)", "equivalent_wavevectors": 6, "frequency_cm-1": 96, "speed_km_per_s": 8.5, "lifetime_ps": 16, "percent_of_heat": 1.3}, {"branch": 1, "at": "q = (0, 1/21, 1/3)", "equivalent_wavevectors": 6, "frequency_cm-1": 40, "speed_km_per_s": 5.1, "lifetime_ps": 36, "percent_of_heat": 1.2}], "heat_capacity_weighted_anharmonic_linewidth_percent_of_frequency": 2.1, "cubic_forces_at_classical_thermal_displacements_percent_of_harmonic": 11, "four_phonon_percent_of_heat_carrying_phonons_scattering": 18, "tunnelling_percent_of_conductivity": 1}, "ground_state": {"method": "r²SCAN", "program": "dft", "energy_above_hull_meV_per_atom": 26, "magnetic_order": "none"}, "notes_on_the_results": {"notes": ["The conductivity would be 29% higher without four-phonon scattering, and 5% lower in the relaxation-time approximation.", "Our own correction for the longest sound waves, which phono3py's mesh samples poorly, gives 7% of the conductivity.", "By the fitted force constants, the lowest optical mode at Γ is 190 cm⁻¹, moving the atoms mostly perpendicular to c, with 93% of its kinetic energy on Li; and the lowest mode of the waves that double the cell, at q = (0, 0, 3/2), is 46 cm⁻¹, moving the atoms mostly perpendicular to c, with 73% of its kinetic energy on Nb and 22% on O (12% on O2 and 11% on O1).", "A separate calculation of its harmonic spectrum, by frozen waves, found no imaginary mode at its own wavevectors.", "The remaining notes are on the crystal's structure and ground state.", "The crystal lies 26 meV per atom above another structure of this formula, a measured one (COD 1008671) in space group P6_3/mmc."]}, "run_times": {"this_property": ["Drawing of randomly displaced supercells: 1 s on 4 vCPUs (AMD EPYC).", "r²SCAN single point, 150 runs: from 7 s (16 atoms, 3×3×3 k-mesh) to 42 s (32 atoms, 24 k-points) on 4 vCPUs (AMD EPYC), summing to 35 min.", "r²SCAN single point, 4 runs (32 atoms): from 9 s (48 k-points) to 13 s (60 k-points) on 16 vCPUs (AMD EPYC), summing to 44 s.", "r²SCAN DFPT permittivity and Born charges with their ground state (4 atoms, 400 k-points, further k-points of its own for the field's response): 17 s on 4 vCPUs (AMD EPYC).", "phono3py and FourPhonon, phonon Boltzmann transport with three-phonon scattering and randomly sampled four-phonon processes, after a fit of force constants to given forces (4 atoms, 3,969 three-phonon q-points): 5.2 min on 16 vCPUs (AMD EPYC).", "Together these used 4.0 vCPU-hours."]}}